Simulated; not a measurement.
{"material": "YSb on BP(001)", "family": "semiconductors under one contact", "design": {"semiconductor": "BP", "face": "(001)", "contact": "YSb"}, "name": "YSb on BP(001)", "semiconductor": "BP", "semiconductor_face": "(001)", "contact": "YSb", "contact_structure": "rock salt", "contact_space_group": "Fm-3m", "spin": "none, so any magnetic order is left out", "terminating_element": null, "segregated_element": null, "method": "Periodic cells of alternating semiconductor and contact, each with two interfaces and its own orientation of the contact, which takes the strain. The learned potential PET-MAD chose each cell's endings and arrangement. Our DFT code then relaxed all but the semiconductor's middle in r²SCAN (PAW, 480 eV). A barrier joins r²SCAN's Fermi level to the bulk's HSE06 band edges through the electrostatic potential in that middle, with spin–orbit coupling in the valence edge. It and the interface energy are means of the cell's two interfaces. The interface energy is against the bulk semiconductor and the strained contact, whose strain energy is the learned potential's, at the chemical potentials given, which are in the middle of any range that is left free, and against the pure element for any added atoms. That with no reservoir has each cell at the potentials that favour it least, of those that the two crystals allow. A relaxation has settled once its forces are under 0.12 eV/Å and the next step promises under 0.03 eV, or once they are under 0.35 eV/Å and two steps have gained under 0.03 eV.", "check_against_measurements": {"summary": "The calculated electron barriers were compared with 84 published values, for cleanly laid metals and a few silicides on 16 semiconductors, and their difference between two semiconductors under one contact was 0.42 eV off (root mean square), or 0.38 eV without two partly finished cases. Diamond, SiC, GaN and ZnO were then set aside, as their barriers had been 0.6 to 1.2 eV off in separate checks of changing the contact, and on the other eleven it was 0.30 eV off, against 0.58 eV for predicting none, with barriers that were 0.16 eV too low on average, and nearly 0.4 eV on ZnS, ZnTe and CdTe. The difference between two contacts on one III–V crystal was worse than predicting none, and so was that between two nitrides or other such compounds on Si or Ge. On Ge, counting a later comparison, six of the seven contacts that were calculated under 0.35 eV measure 0.49 to 0.60. The ordered alloys, InAs, GaSb, AlSb, AlP, BP, BAs, BeTe, CdSe, the polar faces of CdS, compound contacts on any of these but Si and Ge, hole barriers, interface energies and the effect of changing the face are unchecked.", "properties": {"electron barrier": {"bar": "missed, with an error in a change of 0.42 eV, against a bar of 0.40 and 1.50 for predicting no change, once two partly finished cases are counted", "least_change_taken_as_resolved": "0.45 eV"}}, "failed": {"a barrier's change between two contacts on one III–V crystal": "an error in a change of 0.22 eV, against a bar of 0.40 and 0.17 for predicting no change", "a barrier's change between two nitrides or other such compounds on Si or Ge": "an error in a change of 0.36 eV, against a bar of 0.40 and 0.26 for predicting no change"}}, "notes": ["with one cell, the barrier is that of the arrangement found, and another search could give a different one", "every interface is clean and at 0 K; the search lets the outer 3 to 4 Å of each crystal mix, which for a reactive metal can take up most or all of the contact, as that may be only 11 Å thick", "the search is short and can miss the lowest arrangement, and the barriers have no image lowering or band bending", "the k-mesh is shifted to leave out the zone's centre, so states at a band's very edge aren't sampled; a negative barrier means that the Fermi level lies in the band, and its size is rough", "VASP supplied the band edges' small steps from the k-mesh to the true extrema, and the spin–orbit shift"], "caution": "Some of these results are doubtful; see the notes after them.", "electron_barrier_eV": 1.16, "hole_barrier_eV": 0.79, "hse06_band_gap_eV": 1.95, "interface_energy_J_per_m2": 0.95, "interface_energy_with_no_reservoir_J_per_m2": 2.72, "values_are": "means over the cells", "cells_without_a_result": 0, "barrier_standard_error_eV": 0.59, "barrier_standard_error_is": "from the difference between a cell's two interfaces", "chemical_potentials_against_the_elements_eV": {"B": -0.48, "P": -0.48, "Y": -1.42, "Sb": -1.42}, "cells": [{"contact_face": "(100)", "contact_strains_percent": [3.2, 3.2], "area_angstrom2": 41.1, "formula": "B36P43Sb6Y10", "electron_barrier_eV": 1.16, "hole_barrier_eV": 0.79, "interface_energy_J_per_m2": 0.95, "rough_electron_barriers_at_the_semiconductors_upper_and_lower_faces_from_the_field_in_its_middle_eV": [1.75, 0.57], "k_mesh": [4, 4, 1], "largest_force_eV_per_angstrom": 0.083, "relaxation_settled": true, "thickest_mixed_layer_angstrom": 0.5, "contact_atoms": 16, "contact_atoms_over_3.6_angstrom_from_the_semiconductors": 9, "structure_from_the_learned_potential": {"lattice_angstrom": [[6.409, 0.0, 0.0], [0.0, 6.409, 0.0], [-2.767, 1.515, 37.279]], "species": ["P", "Y", "Y", "P", "P", "P", "P", "B", "B", "B", "B", "P", "P", "P", "P", "B", "B", "B", "B", "P", "P", "P", "P", "B", "B", "B", "B", "P", "P", "P", "P", "B", "B", "B", "B", "P", "P", "P", "P", "B", "B", "B", "B", "P", "P", "P", "P", "B", "B", "B", "B", "P", "P", "P", "P", "B", "B", "B", "B", "P", "P", "P", "P", "B", "B", "B", "B", "P", "P", "P", "P", "B", "B", "B", "B", "P", "P", "P", "P", "Y", "Y", "P", "P", "Y", "Y", "Sb", "Sb", "Y", "Y", "Sb", "Sb", "Y", "Y", "Sb", "Sb"], "cartesian_positions_angstrom": [[3.442, 4.843, -12.617], [3.247, 2.218, -12.349], [6.042, 4.917, -11.98], [1.575, 0.421, -10.264], [4.828, 0.429, -10.211], [1.57, 2.748, -10.214], [4.845, 2.755, -10.172], [3.192, 0.094, -9.119], [3.197, 3.098, -9.083], [0.011, 0.122, -9.056], [0.015, 3.114, -9.045], [3.202, 4.81, -8.069], [0.006, 4.823, -8.037], [3.2, 1.587, -7.856], [0.008, 1.607, -7.809], [4.801, 4.808, -6.877], [1.611, 4.809, -6.871], [4.8, 1.602, -6.744], [1.613, 1.602, -6.735], [1.608, -0.022, -5.667], [1.607, 3.229, -5.669], [4.804, -0.023, -5.671], [4.803, 3.227, -5.672], [3.205, 3.22, -4.532], [3.206, -0.014, -4.531], [6.41, 3.219, -4.537], [6.41, -0.014, -4.536], [3.205, 4.807, -3.399], [3.205, 1.602, -3.399], [6.409, 4.807, -3.399], [6.409, 1.602, -3.399], [4.807, 1.602, -2.266], [4.807, 4.807, -2.266], [1.602, 1.602, -2.266], [1.602, 4.807, -2.266], [4.807, 3.205, -1.133], [4.807, 0.0, -1.133], [1.602, 3.205, -1.133], [1.602, 0.0, -1.133], [0.0, 0.0, 0.0], [0.0, 3.205, 0.0], [3.205, 0.0, 0.0], [3.205, 3.205, 0.0], [0.0, 1.602, 1.133], [0.0, 4.807, 1.133], [3.205, 1.602, 1.133], [3.205, 4.807, 1.133], [1.602, 4.807, 2.266], [1.602, 1.602, 2.266], [4.807, 4.807, 2.266], [4.807, 1.602, 2.266], [1.602, 0.0, 3.399], [1.602, 3.205, 3.399], [4.807, 0.0, 3.399], [4.807, 3.205, 3.399], [3.191, 3.204, 4.536], [3.188, 0.001, 4.532], [0.016, 3.204, 4.532], [0.014, 0.002, 4.538], [3.179, 4.81, 5.669], [3.179, 1.598, 5.674], [0.023, 4.802, 5.669], [0.023, 1.608, 5.675], [4.805, 4.806, 6.73], [4.804, 1.604, 6.742], [1.6, 4.805, 6.875], [1.602, 1.602, 6.885], [4.838, 6.402, 7.835], [4.771, 3.213, 7.839], [1.612, 6.402, 8.057], [1.587, 3.209, 8.065], [3.328, 6.4, 9.024], [6.275, 3.21, 9.036], [6.332, 6.396, 9.123], [3.279, 3.217, 9.136], [3.653, 1.56, 10.159], [5.935, 1.625, 10.172], [3.668, 4.854, 10.224], [5.963, 4.77, 10.222], [0.276, 2.984, 12.689], [3.487, 0.226, 12.724], [0.776, 0.218, 13.061], [3.962, 3.035, 13.069], [3.823, 3.225, 15.69], [0.614, 0.051, 15.715], [3.819, 0.01, 15.886], [0.608, 3.27, 15.816], [0.598, 3.237, 18.823], [3.799, 0.035, 18.919], [0.606, 0.038, 18.901], [3.807, 3.237, 18.869], [3.801, 3.228, 21.784], [0.644, 0.028, 22.003], [3.842, 0.042, 22.182], [0.591, 3.218, 21.958]]}, "structure_relaxed_in_r2scan": {"lattice_angstrom": [[6.409, 0.0, 0.0], [0.0, 6.409, 0.0], [-2.714, 1.467, 37.267]], "species": ["P", "Y", "Y", "P", "P", "P", "P", "B", "B", "B", "B", "P", "P", "P", "P", "B", "B", "B", "B", "P", "P", "P", "P", "B", "B", "B", "B", "P", "P", "P", "P", "B", "B", "B", "B", "P", "P", "P", "P", "B", "B", "B", "B", "P", "P", "P", "P", "B", "B", "B", "B", "P", "P", "P", "P", "B", "B", "B", "B", "P", "P", "P", "P", "B", "B", "B", "B", "P", "P", "P", "P", "B", "B", "B", "B", "P", "P", "P", "P", "Y", "Y", "P", "P", "Y", "Y", "Sb", "Sb", "Y", "Y", "Sb", "Sb", "Y", "Y", "Sb", "Sb"], "cartesian_positions_angstrom": [[3.402, 4.832, -12.602], [3.229, 2.213, -12.37], [5.992, 4.929, -12.1], [1.574, 0.412, -10.263], [4.832, 0.432, -10.216], [1.558, 2.759, -10.21], [4.852, 2.758, -10.179], [3.194, 0.09, -9.132], [3.198, 3.103, -9.115], [0.009, 0.11, -9.064], [0.009, 3.118, -9.05], [3.206, 4.809, -8.076], [0.004, 4.823, -8.027], [3.201, 1.59, -7.877], [0.004, 1.602, -7.824], [4.798, 4.81, -6.879], [1.615, 4.808, -6.878], [4.799, 1.603, -6.75], [1.61, 1.602, -6.747], [1.608, -0.022, -5.673], [1.609, 3.227, -5.675], [4.804, -0.021, -5.673], [4.801, 3.228, -5.676], [3.204, 3.22, -4.536], [3.205, -0.016, -4.536], [6.409, 3.22, -4.542], [6.41, -0.016, -4.54], [3.205, 4.807, -3.399], [3.205, 1.602, -3.399], [6.409, 4.807, -3.399], [6.409, 1.602, -3.399], [4.807, 1.602, -2.266], [4.807, 4.807, -2.266], [1.602, 1.602, -2.266], [1.602, 4.807, -2.266], [4.807, 3.205, -1.133], [4.807, 0.0, -1.133], [1.602, 3.205, -1.133], [1.602, 0.0, -1.133], [0.0, 0.0, 0.0], [0.0, 3.205, 0.0], [3.205, 0.0, 0.0], [3.205, 3.205, 0.0], [0.0, 1.602, 1.133], [0.0, 4.807, 1.133], [3.205, 1.602, 1.133], [3.205, 4.807, 1.133], [1.602, 4.807, 2.266], [1.602, 1.602, 2.266], [4.807, 4.807, 2.266], [4.807, 1.602, 2.266], [1.602, 0.0, 3.399], [1.602, 3.205, 3.399], [4.807, 0.0, 3.399], [4.807, 3.205, 3.399], [3.191, 3.204, 4.538], [3.189, 0.0, 4.535], [0.016, 3.204, 4.534], [0.015, -0.0, 4.541], [3.181, 4.809, 5.677], [3.181, 1.6, 5.679], [0.023, 4.801, 5.678], [0.024, 1.608, 5.679], [4.807, 4.807, 6.745], [4.808, 1.603, 6.747], [1.602, 4.808, 6.879], [1.603, 1.603, 6.884], [4.832, 6.408, 7.853], [4.784, 3.208, 7.854], [1.608, 6.406, 8.053], [1.598, 3.208, 8.058], [3.313, 6.402, 9.039], [6.296, 3.212, 9.05], [6.337, 6.402, 9.131], [3.284, 3.22, 9.14], [3.635, 1.566, 10.187], [5.967, 1.627, 10.198], [3.653, 4.855, 10.237], [5.987, 4.777, 10.232], [0.365, 3.02, 12.695], [3.592, 0.196, 12.758], [0.811, 0.185, 13.003], [3.988, 3.07, 13.035], [3.776, 3.236, 15.686], [0.589, 0.034, 15.691], [3.786, 0.033, 15.835], [0.57, 3.233, 15.776], [0.584, 3.242, 18.804], [3.784, 0.037, 18.869], [0.587, 0.028, 18.865], [3.79, 3.238, 18.869], [3.787, 3.24, 21.814], [0.599, 0.037, 21.98], [3.807, 0.04, 22.113], [0.578, 3.219, 21.934]]}}], "notes_on_the_results": {"notes": ["in cell 1 the two interfaces together are rich in the semiconductor's anions, as the search could choose among a face's endings and add atoms; a real contact with fewer to draw on could have another barrier", "at hole barriers under 0.37 eV the Fermi level is inside r²SCAN's own valence band, whose holes may hold the barrier up", "the search could add or remove atoms at the chemical potentials given, as if from a reservoir, and the interface energy includes what that gained; had the two crystals been their only source, with pure elements left over, the same cells would give 2.72 J/m², or less if those elements reacted in turn"]}, "run_times": ["structure search with the learned potential PET-MAD (95 atoms): 412 s on 16 vCPUs (AMD EPYC).", "r²SCAN relaxation in our DFT code (95 atoms): 64 s on 16 vCPUs (Intel Xeon).", "r²SCAN single point in our DFT code (95 atoms): 191 s on 16 vCPUs (Intel Xeon)."]}